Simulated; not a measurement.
{"formula": "ZrCoRhIn", "space_group": "F-43m", "property": "plasma frequency and Fermi velocity", "method": {"name": "r²SCAN", "program": "The DFT code and BoltzTraP2 26.3.1", "known_error": "In our tests on 28 metals, its plasma frequencies missed the measured ones by 13% in the median and were mostly too high, most of all in the magnets Fe and FeSn, at 1.7 and 2.6 times the measured."}, "notes": ["BoltzTraP2 interpolated the bands from 366 irreducible k-points. The sums over the Fermi surface are at 300 K, without spin–orbit coupling, averaged over magnetic domains. The plasma frequency is Drude's, unscreened. All electrons are taken to have one mean free path λ, which isn't calculated. Correlations that make electrons heavier are left out.", "These are the figures of the magnetic order that is given, and can change much with that order.", "The remaining notes are on the crystal's structure and ground state.", "r²SCAN can give a metal moments that are too large, or that the real one lacks, and can choose the wrong order."], "values": {"plasma_frequency_eV": 3.37, "rms_fermi_velocity_1e5_m_per_s": 4.8, "resistivity_times_mean_free_path_1e-16_ohm_m2": 21.1}, "structure": {"cell": {"a": 6.399}, "sites": [["Zr", "4a", 0, 0, 0], ["Co", "4c", 0.25, 0.25, 0.25], ["Rh", "4d", 0.75, 0.75, 0.75], ["In", "4b", 0.5, 0.5, 0.5]], "relaxed_in": "r²SCAN", "starting_structure": "a calculated one from the Open Quantum Materials Database"}, "ground_state": {"method": "r²SCAN", "program": "dft", "energy_above_hull_meV_per_atom": 0, "magnetic_order": "antiferromagnetic"}, "notes_on_the_results": {"notes": ["On their own k-mesh, these sums have 0.31 states per eV and atom at the Fermi level."]}, "run_times": {"this_property": ["r²SCAN single point with band energies, 5 runs (8 atoms, 640 k-points, spin-polarised): from 16 s (bands at 63 k-points) to 41 s (bands at 320 k-points) on 16 vCPUs (AMD EPYC), summing to 2.5 min.", "BoltzTraP2, band interpolation and Boltzmann transport, 3 runs (8 atoms, 8 bands): from 7 s (63 irreducible k-points) to 8 s (366 irreducible k-points) on 4 vCPUs (AMD EPYC), summing to 23 s.", "Together these used 41 vCPU-minutes."]}}